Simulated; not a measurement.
{"formula": "AuAlSe2", "space_group": "I-42m", "property": "Mössbauer parameters", "of": {"nucleus": "197Au"}, "method": {"name": "r²SCAN+rVV10", "program": "dft", "known_error": "Those of linear gold(I) were 11 to 38% too small, and those of square-planar gold(III) up to 1.9 mm/s off, most of all where the measured one is near zero."}, "notes": ["Spin–orbit coupling is left out, which can move the gradients at and beside Au. In our tests it moved some heavy elements' by next to nothing, and Bi's in Bi₂Se₃ by over half.", "The remaining notes are on the crystal's structure and ground state.", "The gap in r²SCAN+rVV10 is typically 20 to 30% too narrow, by our tests.", "With spin–orbit coupling a gap in r²SCAN+rVV10 is usually too narrow, so it needn't be nearer the real one than the gap without."], "caution": "The crystal's structure or ground state is in some doubt; see the notes after the results.", "values": {"sites": {"Au": {"isomer_shift_mm_per_s": null, "quadrupole_splitting_mm_per_s": -5.65, "Vzz_1e21_V_per_m2": -50.2, "asymmetry": 0.61, "Vzz_axis": "at right angles to c (towards a neighbouring Se)"}}}, "structure": {"cell": {"a": 5.603, "c": 12.926}, "sites": [["Au", "4e", 0, 0, 0.1084], ["Al", "4d", 0, 0.5, 0.25], ["Se", "8i", 0.2007, 0.2007, 0.3612]], "relaxed_in": "r²SCAN+rVV10", "starting_structure": "a calculated one from the Open Quantum Materials Database"}, "ground_state": {"method": "r²SCAN+rVV10", "program": "dft", "energy_above_hull_meV_per_atom": 91, "magnetic_order": "none"}, "notes_on_the_results": {"notes": ["The parameters are for atoms at rest. Velocities are for the γ ray of 77.3 keV. The splitting has the sign of eQVzz, for the ground level's tabulated quadrupole moment Q of +547 mb (Stone, IAEA, INDC(NDS)-0833, 2021).", "At Au the isomer shift comes out as +2.39 mm/s.", "By Löwdin's projections in the DFT code, Au's d orbitals hold 9.71 electrons, and dxy + dx²−y² − (dxz + dyz)/2 − dz² is +0.19, with z along the axis of Vzz. These counts move charge from anions to cations, so they compare only between sites with like neighbours, and to about 0.03 electron. A positive imbalance makes Vzz more positive, but uneven p orbitals, which aren't counted, often outweigh it.", "The isomer shift is against a source in Pt, from the density at the nucleus by a straight line that is fitted to the measured shifts of 12 sites. It misses those by nearly a fifth of their range, so the shift isn't given as a value.", "The remaining notes are on the crystal's structure and ground state.", "Another structure of this formula, one built by analogy with a form of AuAlTe₂, in space group Ibam, lies 90 meV per atom below the crystal."]}, "run_times": {"this_property": ["r²SCAN+rVV10 single point with electric field gradients (8 atoms, 200 k-points): 36 s on 4 vCPUs (Intel Xeon).", "r²SCAN+rVV10 single point (8 atoms, 200 k-points): 37 s on 4 vCPUs (Intel Xeon).", "Together these used 4.9 vCPU-minutes."]}}